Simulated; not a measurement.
{"material": "AlN with Ca on 33.3% of the cation sites and V on 16.7% of the cation sites, stress-free", "series": ["AlN with 16 X on cation sites and 8 V on cation sites, in a cell of 48 formula units, stress-free: the element X changes", "AlN with 16 Ca on cation sites and 8 X on cation sites, in a cell of 48 formula units, stress-free: the element X changes", "AlN with 2n Ca on cation sites and n V on cation sites, in a cell of 48 formula units, stress-free: the number n changes"], "method": "Plane-wave PAW DFT in our DFT code, with static nuclei, in a neutral periodic cell of 48 formula units, Al24Ca16V8N48. Structures were searched with the learned potential PET-MAD, which also proposed the steps, and relaxed on r²SCAN+rVV10's forces at the k-point (¼, ¼, ¼). Values in r²SCAN, PBEsol and LDA are each relaxed again in that functional, on its own lattice, and HSE06's are single points on the r²SCAN+rVV10 structures. Energies, gaps and charges are taken on four k-points that include Γ, after a search for lower electronic states, which also tries spin in the main method, and in the others if the gap is narrow. A gap is between the last filled and the first empty level there, a defect's included. The smooth cutoff is centred at 570 eV, or 510 eV in HSE06. The cell's size and c/a are free, and it keeps its hexagonal shape. The cations are in one fixed quasi-random arrangement. Coordinations are Hoppe's effective ones, with their weighted bond lengths. The dopants' and vacancies' sites aren't searched again in the reversed state, so it can differ in energy.", "known_errors": ["The checks against measurements give mean differences, for r²SCAN+rVV10 unless another method is named. Our marks were set beforehand. A value's is in brackets, and changes between compositions or stresses have to be within 50% of their size, with 80% going the right way.", "The polarisation, against the remanent one of AlScN, AlBN, AlYN, AlGdN, GaScN and ZnMgO films: 7% off on 15 values (mark 10%); the changes are 37% off; 6 of 6 go the right way. This met our marks.", "The steepest slope of a uniform reversal's energy against its polarisation, in stress-free cells, against alloy films' coercive fields: 4.0 times as large on 9 values (mark 50%). This missed our marks. In clamped AlScN it's 6 times. Films switch by nuclei and moving walls.", "That slope's relative changes, against those of coercive fields: the changes are 39% off; 12 of 14 go the right way. This met our marks.", "Barriers have no measured values. Other dopants weren't checked, nor the effects of vacancies.", "VASP's r²SCAN+rVV10 differs by 1% on 6 barriers (of 228 meV per formula unit on average).", "In undoped crystals, on 24 barriers (of 409 meV per formula unit on average), the differences from the RPA are 3% for r²SCAN+rVV10, 4% for r²SCAN, 8% for PBEsol, 4% for LDA and 2% for HSE06.", "The free path is searched twice, the second time harder, and the lower sound one is kept. ", "Our DFT code warns that the Berry phases' mesh is coarse, but 2×2×4 k-points changed 7 polarisations by 0.2% at most.", "Another quasi-random arrangement of the dopants changed 12 uniform barriers by 4% on average, and 19 meV per formula unit at most."], "starting_state": {"r²SCAN+rVV10": {"a_A": 3.322, "c_A": 5.334, "c_over_a": 1.606, "mean_u": 0.3893, "least_and_most_buckling_of_a_column_A": [-0.06, 0.94], "volume_per_cation_site_A3": 25.48, "by_element": {"Al": {"coordination": 3.6, "bond_A": 1.897, "bader_charge_e": 2.48}, "V": {"coordination": 3.7, "bond_A": 1.81, "bader_charge_e": 1.94}, "Ca": {"coordination": 3.9, "bond_A": 2.298, "bader_charge_e": 1.44}, "N": {"coordination": 2.8, "bond_A": 1.891, "bader_charge_e": -2.04}}}, "gap_eV": {"r²SCAN+rVV10": 0.9, "HSE06": 1.62}}, "uniform_reversal": {"by the layered hexagonal structure": {"motion": "Each buckled layer flattens, and buckles the other way.", "no_band_to_a_reversed_state": "In r²SCAN+rVV10 the reversed state had 1 of its 24 columns turn back. It ended with a mean buckling of 0.54 Å the reversed way, 2 columns flat, and its atoms 0.38 Å rms sideways from their sites."}}, "run_times": ["one route's r²SCAN+rVV10 relaxations and elastic bands in our DFT code, with starts and steps from PET-MAD (96 atoms): 2,129 s on 8 vCPUs (Intel Xeon).", "r²SCAN+rVV10 single points in our DFT code, with a search for lower electronic states and Bader charges (96 atoms): 1,934 s on 8 vCPUs (Intel Xeon).", "the phases, bands and saddle relaxed again in r²SCAN, in our DFT code, with steps from PET-MAD (96 atoms): 158 s on 8 vCPUs (Intel Xeon).", "r²SCAN single points in our DFT code, with a search for lower electronic states (96 atoms): 494 s on 8 vCPUs (Intel Xeon).", "the phases, bands and saddle relaxed again in PBEsol, in our DFT code, with steps from PET-MAD (96 atoms): 262 s on 8 vCPUs (Intel Xeon).", "PBEsol single points in our DFT code, with a search for lower electronic states (96 atoms): 270 s on 8 vCPUs (Intel Xeon).", "the phases, bands and saddle relaxed again in LDA, in our DFT code, with steps from PET-MAD (96 atoms): 195 s on 8 vCPUs (Intel Xeon).", "LDA single points in our DFT code, with a search for lower electronic states (96 atoms): 192 s on 8 vCPUs (Intel Xeon).", "HSE06 single points in our DFT code, with a search for lower electronic states (96 atoms): 2,435 s on 16 vCPUs (AMD EPYC)."]}